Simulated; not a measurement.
{"formula": "V2WAl", "space_group": "P4/mmm", "property": "orbital make-up of the electronic states", "method": {"name": "r²SCAN, with Löwdin's projections of the states", "program": "our DFT code", "known_error": "In our tests on 61 crystals, our DFT code and VASP agreed within 0.05 eV on a centre and 1 point on a share nine times in ten, but another choice of orbitals often changes a share by 10 to 60% of itself, and typically moves a centre by 0.1 eV, or by 0.3 for an early metal's d and 0.7 for a metal's p."}, "notes": ["Our DFT code projects the states on free atoms' orbitals, made orthogonal by Löwdin's method, and our own script averages over energy, so counts and shares are approximate.", "A shell's centre is the mean energy of the middle 80% of its filled states, over all its element's atoms, and its marks are the means around their 10% and 90% points. Its count includes its share of the bonds, so a formally empty shell has one too.", "Energies are from the Fermi level, and states are counted down to −17 eV. A shell may have gaps between its marks, so its centre is a mean and needn't be a level. Weight in a distant band can pull a mark far out, and the centre too.", "Densities of states are of both spins, and are converged to about 5%, except beside narrow peaks and in dips. Those at the Fermi level are averaged over about 0.1 eV, so beside a steep edge they take in its tail.", "The rest of the states lies in shells that aren't named, such as most elements' outer s, or in no orbital, as between the atoms. Most metals' empty p shells aren't projected on, so their neighbours' counts and shares take in part of that weight.", "These states are calculated without spin–orbit coupling, which would split W 5d.", "The remaining notes are on the crystal's structure and ground state.", "r²SCAN can give a metal moments that are too large, or that the real one lacks, and can choose the wrong order."], "structure": {"cell": {"a": 4.234, "c": 3.212}, "sites": [["V", "2e", 0, 0.5, 0.5], ["W", "1a", 0, 0, 0], ["Al", "1c", 0.5, 0.5, 0]], "relaxed_in": "r²SCAN", "starting_structure": "a calculated one from the Alexandria database"}, "values": {"filled_shells": {"V 3d": {"electrons_per_atom": 3.9, "centre_eV": -1.88, "lower_mark_eV": -4.0, "upper_mark_eV": -0.4}, "W 5d": {"electrons_per_atom": 5.1, "centre_eV": -2.43, "lower_mark_eV": -4.3, "upper_mark_eV": -1.0}, "Al 3p": {"electrons_per_atom": 2.5, "centre_eV": -3.08, "lower_mark_eV": -5.9, "upper_mark_eV": -1.0}}, "states_at_the_fermi_level_per_eV_per_atom": 0.72, "mean_states_per_eV_per_atom_in_ranges_from_the_fermi_level": {"−1.5 to 0 eV": 0.89, "−0.3 to 0 eV": 0.63, "0 to 0.3 eV": 0.59, "0 to 1.5 eV": 0.86}, "shares_at_the_fermi_level_percent": {"V 3d": 76, "W 5d": 12, "Al 3p": 3, "the rest": 9}, "states_at_the_fermi_level_per_eV_per_atom_of_its_element": {"V 3d": 1.09, "W 5d": 0.36, "Al 3p": 0.083}}, "ground_state": {"method": "r²SCAN", "program": "our DFT code", "energy_above_hull_meV_per_atom": 51, "magnetic_order": "antiferromagnetic"}, "notes_on_the_results": {"notes": ["Within 1.5 eV of the Fermi level the density of states, per eV and atom and averaged over about 0.1 eV, is highest (1.50) at +0.95 eV. It stays above half of that from +0.63 to +1.28 eV. Within 1.5 eV of the Fermi level it is lowest (0.41) at the upper end of that range."]}, "run_times": {"this_property": ["Our DFT code, r²SCAN single point with density of states (8 atoms, 486 k-points, 2,560-point k-mesh for the density of states, spin-polarised): 11 s on 16 vCPUs (AMD EPYC)."]}}